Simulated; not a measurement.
{"formula": "FeCr2S4", "space_group": "Fd-3m", "property": "sound speeds, the Debye temperature, and rough estimates of the thermal conductivity", "method": {"name": "Christoffel's equation for sound, starting from the crystal as relaxed in vdW-DF2", "program": "VASP 6.6.1", "run_in": "vdW-DF2", "by_quantity": ["Debye temperature, longitudinal speed of sound, transverse speed of sound: vdW-DF2, from the elastic constants"], "in_general": "The elastic constants, from strained cells in the ground state's own method, give the speeds and the Debye temperature. Cahill's model gives the conductivity of a glass, and Slack's formula a rough one for the crystal, with no scattering calculated and the anharmonicity guessed from Poisson's ratio. In our test on 51 measured crystals, with r²SCAN's elastic constants, Slack's was typically off by a factor of 2.6, either way. The ground state's own program gives the stresses. Our own scripts fit the elastic constants to them, and apply the published formulas.", "caveats": ["The ground state's runs didn't search the filling of the open d or f shell, so a state of lower energy, perhaps with a gap, may have been missed."]}, "values": {"longitudinal_sound_speed_of_a_polycrystal_in_km/s": 5.94, "shear_sound_speed_of_a_polycrystal_in_km/s": 3.31, "Debye_mean_of_the_sound_speeds_in_km/s": 3.68, "highest_sound_speed_in_any_direction_in_km/s": 6.07, "lowest_sound_speed_in_any_direction_in_km/s": 3.07, "acoustic_impedance_of_a_polycrystal_in_MRayl": 21.5, "Debye_temperature_from_the_elastic_constants_in_K": 412, "least_lattice_thermal_conductivity_at_300_K_by_Cahill's_model_in_W/(m_K)": 0.87, "lattice_thermal_conductivity_at_300_K_by_Slack's_formula_in_W/(m_K)": null}, "structure": {"origin_choice": 2, "cell": {"a": 10.184}, "sites": [["Fe", "8a", 0.125, 0.125, 0.125], ["Cr", "16d", 0.5, 0.5, 0.5], ["S", "32e", 0.2582, 0.2582, 0.2582]], "relaxed_in": "vdW-DF2", "starting_structure": "a measured one from the Crystallography Open Database"}, "notes_on_the_results": {"notes": ["Sound, from the elastic constants by VASP's vdW-DF2: in a polycrystal 5.94 km/s lengthwise and 3.31 in shear, from a bulk modulus of 74.9 GPa, a shear modulus of 39.7 GPa and a density of 3.62 g/cm³. Its acoustic impedance is 21.5 MRayl.", "The three waves' speeds in km/s are 5.77, 3.48 and 3.48 along a. Over all directions they range from 3.07 to 6.07.", "Debye temperature: 412 K, from a mean speed of 3.68 km/s, which is over the single crystal's directions and weights the slowest waves most.", "Cahill's model gives 0.87 W/(m K) at 300 K for the conductivity that its lattice would have as a glass, which is roughly the least that it could have.", "In vdW-DF2 it is a metal, whose electrons carry and scatter heat, so Slack's estimate is left out."]}, "run_times": {"this_calculation": ["The learned potential PET-OMat, finite-difference Hessian to precondition DFT's relaxation, 3 runs (14 atoms): 12 to 13 s each on 4 vCPUs (AMD EPYC), summing to 38 s.", "VASP, vdW-DF2 relaxation in a fixed cell for the elastic constants, 3 runs (14 atoms, 8×8×8 k-mesh, spin-polarised): from 12 min (2 steps) to 67 min (4 steps) on 16 vCPUs (AMD EPYC), summing to 2.2 h.", "Together these used 35 vCPU-hours."]}}